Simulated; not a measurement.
{"formula": "Ba3Ga2N4", "space_group": "Pnna", "property": "band gap", "method": {"name": "HSE06, without phonons or spin–orbit coupling, but for the values that name the coupling", "program": "dft", "known_error": "In our tests on 150 semiconductors to which it gave 1 to 4 eV, HSE06 missed the measured gap by 0.3 eV on average, and was up to about 1 eV too narrow in ionic ones."}, "notes": ["Coordinates of k are in the reciprocal axes of the conventional cell."], "values": {"band_gap_eV": 2.63, "gap_type": "indirect", "valence_top_at": "zone-boundary point k = (0, 0.5, 0.5)", "conduction_bottom_at": "Γ", "least_direct_gap_eV": 2.74, "least_direct_gap_at": "Γ", "band_gap_with_spin_orbit_eV": 2.63}, "structure": {"cell": {"a": 6.21, "b": 10.493, "c": 10.064}, "sites": [["Ba", "4c", 0.25, 0, 0.094], ["Ba", "8e", 0.1102, 0.1557, 0.413], ["Ga", "4c", 0.25, 0, 0.7701], ["Ga", "4d", 0.6638, 0.25, 0.25], ["N", "8e", 0.0217, 0.0964, 0.6716], ["N", "8e", 0.1403, 0.647, 0.6283]], "relaxed_in": "r²SCAN", "starting_structure": "a measured one from the Crystallography Open Database"}, "ground_state": {"method": "r²SCAN", "program": "dft", "energy_above_hull_meV_per_atom": 0, "band_gap_eV": 2.03, "magnetic_order": "none"}, "notes_on_the_results": {"notes": ["Spin–orbit coupling doesn't change the gap in r²SCAN on this structure, and so is taken not to change HSE06's."]}, "run_times": {"this_property": ["HSE06 single point with band energies (36 atoms, 16 k-points, bands at 1 k-point): 4.8 min on 32 vCPUs (Intel Xeon).", "r²SCAN+SOC single point with band energies (36 atoms, 16 k-points, with a search for the band edges): 73 min on 16 vCPUs (AMD EPYC).", "Together these used 22 vCPU-hours.", "Of these, the runs added for a study of the band edges with spin–orbit coupling used 19 vCPU-hours."]}}